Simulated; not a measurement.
{"material": "amorphous SiO₂/largely crystalline HfO₂ with an oxide layer of Ge, at 10.9×10¹⁴ cations/cm²", "family": "thinner and thicker dipole layers between amorphous silica and largely crystalline hafnia", "design": {"dopant": "Ge", "codopant": null, "share": 50, "cations": 12}, "added_cations_1e14_per_cm2": {"Ge": 10.88}, "method": "Learned potentials made this structure. NEP89 quenched the two films, and PET-MAD relaxed them, and then, with every mass set to 25 u, melted the middle of the stack at 5000 K, held it at 3200 K for 4.5 ps, cooled it to 1400 K in 9 ps and then to 100 K, and relaxed it. r²SCAN at 500 eV (PAW, Γ point, dipole correction) then relaxed it for up to 12 steps, towards 0.12 eV/Å. Atoms tagged 0 stayed where the potentials put them, and those tagged 2 moved as one body. The undoped stacks' and crystalline oxides' values were calculated beforehand in the DFT code, with the same PAW files. A threshold shift is the vacuum step of a blank, which is the same stack with a layer of HfO₂, less this stack's. The blank's layer has as many cations as this one. What HSE06 adds to the blank is taken from a blank with eight. No cell was tested for whether bonds still join the silica to the hafnia.", "check_against_measurements": "At this dose the method failed its check. With La, Al and Y, mean shifts from the blank were 0.37 V off, where predicting no shift gives 0.29, though the three came out in the measured order. From the stack with no layer, which wasn't the check's zero, they were 0.20 V off. The measured values were interpolated or scaled from other doses, and the other elements and quantities are unchecked at this one. No measured shift was compared for Ge.", "limits": "There is no silicon channel, gate metal or fixed charge, and the layer was put at the interface by hand. The potentials have no explicit long-range electrostatics. PET-MAD's energies favour large dipoles more than r²SCAN's do, so it probably exaggerates differences between layers. The slab's free faces can set its gap. The melt's height is fixed by an assumed volume for each oxide, which the added thickness mostly repeats.", "note": "This is one small glass. Its step scatters from glass to glass by 0.6 to 1.2 V, depending on the layer, so only the mean of many is a prediction. A state's shares are as the DFT code divides it among the atoms, and another division would give other shares.", "zero_of_the_shifts": "The blank only adds HfO₂ to HfO₂, which should shift nothing, yet its vacuum step lies 0.41 ± 0.05 V from that of the stack with no layer, for an unknown cause. So the zero of these shifts is unsure by about that much, and those from the blank were mostly more negative than the measured ones. This layer's mean shift is negative from the blank and positive from the stack with no layer, so the calculation doesn't show which way it moves a threshold.", "threshold_shift_of_all_cells_V": {"mean": -0.323, "standard_error": 0.074, "cells": 127, "mean_from_the_stack_with_no_layer": 0.088}, "r2SCAN": {"vacuum_step_hafnia_less_silica_eV": -1.258, "slab_gap_eV": 2.706, "highest_filled_state_shares": {"O": 0.92, "Si": 0.08, "Hf": 0.0, "Ge": 0.0}, "lowest_empty_state_shares": {"O": 0.6, "Si": 0.09, "Hf": 0.01, "Ge": 0.3}, "threshold_shift_V": -0.587, "largest_force_left_eV_per_angstrom": 0.075, "dopants": {"Ge": {"effective_coordination_number": 4.12, "oxygen_bond_angstrom": 1.771, "share_of_its_oxygens_on_Si": 0.39, "share_of_its_oxygens_on_Hf": 0.48}}, "Si_O_Si_bridges": 38, "oxygens_on_one_Si": 19, "O_O_bonds": 0}, "structure_from_the_learned_potentials": {"cell_angstrom": [10.5, 10.5, 31.0], "elements": "O O Si O O O O Si Si O O Si O O O Si O O Si Si Si O O Si O O O Si O O Si Si O O O O O Si Si O O O Si Si O O Si O O Si O O O O O O O O O Si O Si Si O O O O Si Si O O Si O Hf O Hf O Hf Hf O O Hf Hf O O O O Hf O O O O O O O Hf O Hf O Hf O Hf O O Hf O O Hf O O O Hf O Hf O O O O O Hf O O O Hf O O O O Hf Hf O Hf Hf Hf O O O Hf O O O O O Hf O O Ge O O Ge O Ge O O Ge O O Ge O O Ge Ge O O O Ge O O O O Ge Ge O O Ge Ge O O O O", "tags": "011101000101001110010010000011001100010010101110111010100001101011110111112211121121222211222112111112122111222222221111121112121221121222211222111111111111111111111111111111111111", "positions_angstrom": [[2.293, 9.936, 7.441], [8.13, 0.423, 9.76], [8.222, 6.585, 12.002], [1.718, 5.426, 12.018], [10.026, 10.475, 7.646], [2.142, 6.852, 16.854], [7.614, 9.796, 6.337], [3.198, 8.731, 6.846], [0.568, 2.601, 8.914], [2.085, 0.054, 11.829], [9.346, 1.275, 5.549], [5.156, 0.248, 12.295], [1.461, 1.271, 8.922], [9.196, 4.045, 5.681], [8.287, 1.847, 11.917], [6.423, 5.957, 10.03], [5.724, 4.556, 15.404], [6.15, 9.936, 8.493], [1.002, 10.329, 8.34], [7.505, 1.702, 13.301], [3.392, 6.002, 7.723], [3.493, 7.612, 7.999], [7.98, 6.267, 10.423], [0.441, 7.893, 6.046], [5.853, 1.203, 6.531], [0.282, 7.858, 7.688], [1.754, 5.787, 7.789], [6.083, 5.442, 6.988], [7.243, 5.62, 12.893], [5.776, 0.552, 10.898], [0.398, 6.431, 8.498], [9.341, 2.633, 6.47], [6.132, 4.454, 10.646], [3.606, 2.221, 8.059], [2.081, 8.043, 5.774], [0.166, 2.857, 7.372], [4.703, 9.292, 6.365], [3.454, 3.284, 9.129], [6.062, 10.117, 6.876], [10.09, 9.16, 5.465], [2.352, 0.685, 14.391], [6.029, 2.026, 8.992], [4.295, 4.877, 14.693], [9.2, 10.286, 6.241], [1.001, 9.368, 9.66], [1.575, 3.706, 9.639], [0.916, 9.626, 11.238], [9.614, 5.577, 7.902], [10.054, 10.487, 11.476], [2.494, 1.195, 12.885], [9.884, 2.363, 9.998], [6.267, 6.156, 8.431], [4.508, 4.764, 13.07], [4.55, 5.86, 6.522], [4.675, 9.217, 12.245], [10.116, 6.56, 5.534], [7.469, 5.895, 6.215], [5.995, 3.833, 6.992], [8.076, 2.392, 7.45], [6.544, 0.598, 9.526], [7.64, 8.106, 12.209], [9.087, 5.544, 6.326], [9.149, 1.135, 10.777], [3.85, 4.76, 8.692], [1.058, 8.157, 11.955], [3.816, 6.395, 14.983], [5.454, 6.933, 10.981], [0.655, 6.622, 11.642], [6.465, 2.39, 7.474], [8.508, 1.577, 14.496], [0.404, 6.488, 10.065], [3.711, 6.997, 16.502], [2.914, 7.295, 21.702], [8.033, 0.605, 21.407], [4.626, 0.527, 23.526], [8.118, 1.789, 25.104], [8.378, 4.248, 20.146], [1.079, 6.412, 21.578], [2.876, 3.588, 20.194], [6.364, 2.94, 25.533], [4.639, 7.744, 20.027], [6.555, 8.512, 20.061], [9.864, 4.374, 24.002], [9.571, 2.012, 21.62], [4.626, 5.777, 23.52], [9.871, 0.498, 25.479], [1.115, 0.532, 23.521], [4.62, 7.036, 25.102], [1.439, 5.339, 19.972], [2.755, 1.948, 21.524], [9.874, 8.19, 25.531], [8.122, 8.505, 23.718], [4.623, 8.504, 23.713], [6.214, 9.89, 18.371], [3.162, 3.83, 15.209], [4.619, 1.789, 25.104], [4.591, 4.788, 19.971], [4.683, 6.092, 21.438], [9.857, 10.076, 21.972], [6.294, 3.371, 20.073], [6.52, 3.994, 18.167], [1.116, 1.79, 25.103], [0.852, 2.793, 20.076], [1.115, 3.256, 23.712], [1.118, 7.04, 25.098], [6.543, 7.154, 21.605], [7.639, 1.27, 16.87], [1.097, 5.787, 18.1], [6.375, 0.499, 25.476], [4.618, 3.251, 23.71], [2.868, 5.747, 25.464], [9.871, 9.626, 24.005], [8.114, 5.782, 23.521], [2.867, 4.37, 23.999], [8.116, 3.255, 23.714], [1.11, 5.78, 23.518], [4.535, 2.31, 19.819], [10.122, 7.458, 17.966], [6.242, 9.82, 21.648], [0.575, 9.296, 18.283], [2.923, 4.684, 21.913], [2.868, 8.187, 25.53], [2.385, 4.104, 18.011], [4.49, 0.88, 21.298], [10.072, 4.708, 21.903], [6.369, 5.747, 25.478], [9.792, 7.173, 21.355], [6.368, 8.189, 25.535], [4.324, 10.335, 17.465], [6.374, 9.622, 24.007], [8.126, 0.532, 23.523], [0.899, 0.898, 21.422], [8.195, 5.975, 21.385], [6.367, 4.374, 24.004], [9.792, 4.988, 17.857], [9.866, 2.941, 25.531], [2.868, 0.498, 25.472], [8.12, 7.037, 25.106], [2.867, 2.938, 25.53], [2.823, 9.876, 21.813], [0.818, 0.063, 19.686], [1.121, 8.506, 23.708], [9.865, 5.748, 25.474], [2.872, 9.622, 24.005], [3.876, 10.157, 19.593], [7.739, 1.694, 19.576], [9.849, 3.449, 20.657], [8.201, 9.727, 19.877], [9.341, 10.196, 17.617], [5.873, 7.935, 12.378], [6.493, 0.297, 13.327], [2.162, 3.84, 11.437], [1.971, 10.094, 17.033], [6.303, 1.867, 21.606], [3.126, 8.68, 20.449], [4.096, 1.346, 12.724], [5.264, 0.062, 15.678], [1.309, 0.647, 15.762], [1.749, 8.047, 19.498], [1.127, 2.278, 16.344], [8.702, 6.369, 17.97], [7.791, 0.364, 18.391], [3.756, 1.73, 17.171], [4.67, 6.058, 17.436], [3.681, 3.282, 10.78], [6.124, 5.169, 16.999], [9.758, 6.356, 12.417], [10.358, 10.411, 15.231], [6.387, 4.638, 21.794], [4.162, 8.497, 16.764], [2.706, 2.998, 16.686], [6.084, 4.366, 12.402], [5.829, 7.96, 14.159], [7.931, 9.364, 15.335], [6.29, 9.494, 14.866], [8.751, 0.372, 15.824], [7.756, 6.836, 19.419], [7.476, 6.307, 16.738], [1.696, 2.602, 12.57], [6.434, 2.895, 13.236]]}, "structure_after_r2SCAN": {"cell_angstrom": [10.5, 10.5, 31.0], "elements": "O O Si O O O O Si Si O O Si O O O Si O O Si Si Si O O Si O O O Si O O Si Si O O O O O Si Si O O O Si Si O O Si O O Si O O O O O O O O O Si O Si Si O O O O Si Si O O Si O Hf O Hf O Hf Hf O O Hf Hf O O O O Hf O O O O O O O Hf O Hf O Hf O Hf O O Hf O O Hf O O O Hf O Hf O O O O O Hf O O O Hf O O O O Hf Hf O Hf Hf Hf O O O Hf O O O O O Hf O O Ge O O Ge O Ge O O Ge O O Ge O O Ge Ge O O O Ge O O O O Ge Ge O O Ge Ge O O O O", "tags": "011101000101001110010010000011001100010010101110111010100001101011110111112211121121222211222112111112122111222222221111121112121221121222211222111111111111111111111111111111111111", "positions_angstrom": [[2.293, 9.936, 7.441], [8.047, 0.434, 9.875], [8.185, 6.578, 12.036], [1.676, 5.419, 12.033], [10.026, 10.475, 7.646], [1.932, 6.771, 16.978], [7.614, 9.796, 6.337], [3.198, 8.731, 6.846], [0.568, 2.601, 8.914], [2.064, 0.048, 11.842], [9.346, 1.275, 5.549], [5.067, 0.278, 12.332], [1.461, 1.271, 8.922], [9.196, 4.045, 5.681], [8.354, 1.806, 12.074], [6.384, 5.985, 10.047], [5.686, 4.647, 15.596], [6.15, 9.936, 8.493], [1.002, 10.329, 8.34], [7.416, 1.717, 13.374], [3.392, 6.002, 7.723], [3.493, 7.612, 7.999], [7.941, 6.262, 10.454], [0.441, 7.893, 6.046], [5.853, 1.203, 6.531], [0.282, 7.858, 7.688], [1.754, 5.787, 7.789], [6.083, 5.442, 6.988], [7.24, 5.587, 12.931], [5.653, 0.61, 10.918], [0.398, 6.431, 8.498], [9.341, 2.633, 6.47], [6.031, 4.512, 10.697], [3.608, 2.206, 8.175], [2.081, 8.043, 5.774], [0.166, 2.857, 7.372], [4.703, 9.292, 6.365], [3.448, 3.306, 9.201], [6.062, 10.117, 6.876], [10.09, 9.16, 5.465], [2.083, 0.623, 14.431], [6.029, 2.026, 8.992], [4.266, 4.974, 14.875], [9.2, 10.286, 6.241], [1.021, 9.362, 9.652], [1.562, 3.698, 9.67], [0.91, 9.613, 11.231], [9.614, 5.577, 7.902], [10.045, 10.46, 11.461], [2.387, 1.16, 12.96], [9.874, 2.336, 10.008], [6.267, 6.156, 8.431], [4.488, 4.858, 13.246], [4.55, 5.86, 6.522], [4.622, 9.238, 12.254], [10.116, 6.56, 5.534], [7.469, 5.895, 6.215], [5.995, 3.833, 6.992], [8.076, 2.392, 7.45], [6.477, 0.598, 9.565], [7.615, 8.103, 12.245], [9.087, 5.544, 6.326], [9.125, 1.137, 10.838], [3.85, 4.76, 8.692], [1.037, 8.148, 11.948], [3.765, 6.488, 15.181], [5.441, 7.001, 10.977], [0.621, 6.617, 11.647], [6.465, 2.39, 7.474], [8.242, 1.672, 14.7], [0.384, 6.476, 10.064], [3.512, 7.0, 16.722], [2.638, 7.451, 21.957], [7.755, 0.739, 21.671], [4.347, 0.698, 23.802], [7.839, 1.96, 25.381], [8.067, 4.381, 20.47], [0.851, 6.502, 21.832], [2.607, 3.708, 20.46], [6.085, 3.111, 25.81], [4.384, 7.856, 20.293], [6.286, 8.648, 20.338], [9.585, 4.546, 24.279], [9.282, 2.149, 21.874], [4.346, 5.948, 23.797], [9.592, 0.67, 25.756], [0.836, 0.704, 23.798], [4.341, 7.208, 25.379], [1.267, 5.494, 20.174], [2.479, 2.087, 21.788], [9.594, 8.361, 25.808], [7.842, 8.676, 23.995], [4.344, 8.675, 23.99], [5.989, 9.99, 18.577], [3.133, 3.929, 15.411], [4.34, 1.96, 25.382], [4.323, 4.916, 20.255], [4.418, 6.236, 21.712], [9.585, 10.228, 22.237], [6.006, 3.512, 20.351], [6.288, 4.064, 18.431], [0.836, 1.961, 25.38], [0.574, 2.949, 20.353], [0.836, 3.428, 23.989], [0.838, 7.211, 25.375], [6.289, 7.304, 21.874], [7.385, 1.373, 17.101], [0.876, 5.817, 18.301], [6.096, 0.67, 25.753], [4.339, 3.422, 23.987], [2.588, 5.918, 25.741], [9.592, 9.798, 24.282], [7.835, 5.954, 23.798], [2.587, 4.541, 24.276], [7.836, 3.427, 23.991], [0.83, 5.951, 23.795], [4.256, 2.436, 20.079], [9.934, 7.562, 18.178], [5.968, 9.965, 21.921], [0.354, 9.444, 18.505], [2.616, 4.84, 22.179], [2.589, 8.358, 25.807], [2.154, 4.112, 18.223], [4.216, 1.014, 21.552], [9.83, 4.831, 22.163], [6.09, 5.918, 25.754], [9.566, 7.284, 21.615], [6.089, 8.36, 25.812], [4.144, 10.373, 17.646], [6.095, 9.794, 24.284], [7.847, 0.703, 23.8], [0.616, 1.034, 21.675], [7.94, 6.131, 21.667], [6.088, 4.545, 24.281], [9.525, 5.084, 18.24], [9.587, 3.112, 25.808], [2.589, 0.669, 25.749], [7.841, 7.208, 25.383], [2.588, 3.11, 25.806], [2.565, 10.024, 22.054], [0.558, 0.21, 19.921], [0.841, 8.678, 23.985], [9.586, 5.92, 25.751], [2.592, 9.794, 24.282], [3.665, 10.275, 19.825], [7.457, 1.805, 19.827], [9.556, 3.586, 20.917], [7.927, 9.853, 20.152], [9.082, 10.296, 17.873], [5.844, 7.988, 12.396], [6.395, 0.312, 13.378], [2.103, 3.824, 11.487], [1.756, 10.218, 17.215], [6.028, 2.018, 21.869], [2.877, 8.821, 20.682], [3.995, 1.321, 12.868], [4.993, -0.045, 15.774], [1.14, 0.731, 15.884], [1.539, 8.213, 19.675], [1.058, 2.394, 16.379], [8.491, 6.514, 18.271], [7.547, 0.48, 18.638], [3.643, 1.79, 17.334], [4.456, 6.033, 17.638], [3.653, 3.343, 10.858], [5.966, 5.226, 17.234], [9.727, 6.359, 12.42], [10.123, 10.55, 15.486], [6.093, 4.802, 22.08], [3.879, 8.497, 17.118], [2.614, 3.083, 16.863], [5.997, 4.42, 12.459], [5.781, 7.987, 14.175], [7.736, 9.467, 15.533], [6.134, 9.52, 14.948], [8.506, 0.494, 16.054], [7.528, 6.992, 19.7], [7.272, 6.422, 17.033], [1.625, 2.584, 12.606], [6.33, 2.881, 13.159]]}, "run_times": ["melt and quench of 2 cells with the learned potential PET-MAD, 64 runs (180 atoms): 3,212 to 9,440 s each on 4 vCPUs (AMD EPYC, Intel Xeon).", "r²SCAN relaxation, 128 runs (180 atoms): 86 to 940 s each on 16 vCPUs (AMD EPYC, Intel Xeon).", "HSE06 single point, 4 runs (180 atoms): 495 to 1,134 s each on 16 vCPUs (AMD EPYC)."]}